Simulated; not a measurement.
{"material": "amorphous SiO₂/largely crystalline HfO₂ with an oxide layer of 50% Ce and 50% Te", "family": "dipole layers between amorphous silica and largely crystalline hafnia", "design": {"dopant": "Ce", "codopant": "Te", "share": 50}, "added_cations_1e14_per_cm2": {"Ce": 3.63, "Te": 3.63}, "method": "Learned potentials made this structure. NEP89 quenched the two films, and PET-MAD relaxed them, and then, with every mass set to 25 u, melted the middle of the stack at 5000 K, held it at 3200 K for 4.5 ps, cooled it to 1400 K in 9 ps and then to 100 K, and relaxed it. r²SCAN at 500 eV (PAW, Γ point, dipole correction) then relaxed it for up to 12 steps, towards 0.12 eV/Å. Atoms tagged 0 stayed where the potentials put them, and those tagged 2 moved as one body. The undoped stacks' and crystalline oxides' values were calculated beforehand in the DFT code, with the same PAW files. A threshold shift is the vacuum step of a blank, which is the same stack with a layer of HfO₂, less this stack's.", "check_against_measurements": "This method missed its check: for six elements, differences between mean shifts were 0.32 V off, where 0.25 was allowed and predicting no change gives 0.44. That supports a large change's direction, and not its size. The other quantities are unchecked. No measured shift was compared for Ce. No measured shift was compared for Te.", "limits": "There is no silicon channel, gate metal or fixed charge, and the layer was put at the interface by hand. The potentials have no explicit long-range electrostatics. PET-MAD's energies favour large dipoles more than r²SCAN's do, so it probably exaggerates differences between layers. The slab's free faces can set its gap. The melt's height is fixed by an assumed volume for each oxide, which the added thickness mostly repeats.", "note": "This is one small glass. Its step scatters from glass to glass by 0.6 to 1.2 V, depending on the layer, so only the mean of many is a prediction. A state's shares are as the DFT code divides it among the atoms, and another division would give other shares.", "zero_of_the_shifts": "The blank only adds HfO₂ to HfO₂, which should shift nothing, yet its vacuum step lies 0.26 ± 0.05 V from that of the stack with no layer, for an unknown cause. So the zero of these shifts is unsure by about that much, and those from the blank were mostly more negative than the measured ones.", "threshold_shift_of_all_cells_V": {"mean": -0.607, "standard_error": 0.07, "cells": 121, "mean_from_the_stack_with_no_layer": -0.352}, "r2SCAN": {"vacuum_step_hafnia_less_silica_eV": -1.82, "slab_gap_eV": 1.39, "highest_filled_state_shares": {"Si": 0.03, "O": 0.79, "Hf": 0.01, "Ce": 0.02, "Te": 0.15}, "lowest_empty_state_shares": {"Si": 0.0, "O": 0.04, "Hf": 0.0, "Ce": 0.96, "Te": 0.0}, "threshold_shift_V": -0.046, "largest_force_left_eV_per_angstrom": 0.079, "dopants": {"Ce": {"effective_coordination_number": 5.66, "oxygen_bond_angstrom": 2.255, "share_of_its_oxygens_on_Si": 0.46, "share_of_its_oxygens_on_Hf": 0.54}, "Te": {"effective_coordination_number": 3.54, "oxygen_bond_angstrom": 1.943, "share_of_its_oxygens_on_Si": 0.67, "share_of_its_oxygens_on_Hf": 0.13}}, "Si_O_Si_bridges": 39, "oxygens_on_one_Si": 18, "O_O_bonds": 0}, "structure_from_the_learned_potentials": {"cell_angstrom": [10.5, 10.5, 30.0], "elements": "Si O O O O Si O Si O O O O O O O O Si O O O O Si Si O Si Si Si Si O O O O O O O O O Si O O O Si Si O O O Si O Si Si Si Si O O Si O O O O O O O Si Si O O Si Si O Si O O O O O O O Hf O O O O O O Hf Hf Hf Hf Hf Hf Hf O O Hf Hf Hf Hf Hf Hf Hf Hf Hf Hf O O O O O Hf O O O Hf O O Hf O O O O O O O O O O O O O Hf O O Hf O O O O O Hf O O O O O Ce Te O O O Ce O Te O Ce Te O O O O O O O O Ce O Te O O", "tags": "000001100110010111111111100010001000000110111110011101001001010011111110221112121112121112222121111112212212211121221112221222122211222211122112111111111111111111111111", "positions_angstrom": [[9.438, 1.567, 7.506], [3.667, 6.087, 7.665], [10.252, 8.343, 5.885], [7.912, 2.169, 7.659], [0.241, 3.894, 8.787], [0.262, 9.115, 11.801], [3.773, 1.034, 18.818], [0.986, 3.529, 7.414], [6.335, 0.138, 7.42], [6.532, 4.901, 11.479], [1.841, 8.963, 12.208], [3.45, 8.221, 9.188], [4.907, 9.695, 5.528], [1.424, 2.096, 10.774], [9.073, 8.654, 8.385], [2.5, 3.426, 12.577], [3.528, 4.586, 13.038], [7.063, 8.663, 15.077], [0.456, 5.167, 11.21], [4.535, 9.607, 12.56], [1.844, 2.476, 17.011], [5.374, 5.955, 11.127], [7.289, 1.848, 13.335], [3.988, 5.349, 11.68], [10.051, 4.877, 9.892], [6.342, 1.71, 7.775], [2.511, 9.424, 8.598], [1.383, 8.343, 6.089], [2.79, 5.482, 14.153], [2.467, 2.821, 7.536], [5.47, 8.047, 7.469], [5.261, 2.635, 6.959], [6.339, 1.415, 12.089], [9.355, 0.16, 6.725], [1.267, 4.969, 6.739], [10.402, 2.577, 6.65], [9.43, 6.233, 9.125], [3.481, 10.419, 5.94], [10.253, 1.352, 8.9], [1.809, 10.313, 9.695], [5.336, 6.348, 9.566], [2.72, 5.62, 6.419], [3.016, 9.78, 12.995], [8.746, 4.063, 10.458], [6.008, 1.916, 9.366], [5.55, 7.337, 11.951], [2.656, 2.034, 11.808], [7.583, 8.795, 6.14], [6.082, 9.27, 6.605], [5.505, 1.182, 10.703], [6.264, 7.403, 15.681], [9.1, 7.73, 9.705], [2.229, 6.995, 5.655], [8.223, 0.664, 13.858], [9.071, 9.065, 6.796], [2.196, 9.582, 5.37], [5.616, 7.487, 17.166], [1.453, 8.596, 7.695], [3.56, 4.339, 5.752], [7.732, 8.023, 10.556], [3.37, 10.364, 7.58], [10.41, 8.08, 10.618], [4.518, 7.212, 8.478], [3.714, 2.834, 6.439], [6.518, 2.342, 14.737], [4.981, 4.434, 16.181], [8.956, 6.526, 16.142], [8.02, 4.422, 11.848], [5.004, 6.978, 14.783], [0.646, 0.865, 10.116], [4.015, 1.739, 10.97], [3.457, 1.497, 5.509], [0.28, 9.956, 22.604], [3.784, 2.182, 22.812], [10.302, 6.456, 19.56], [5.742, 2.225, 17.064], [5.487, 0.847, 20.687], [7.282, 0.71, 24.192], [9.063, 0.911, 20.798], [7.278, 9.955, 22.605], [8.077, 3.154, 12.841], [7.143, 3.79, 18.8], [9.835, 8.823, 13.075], [5.53, 7.116, 24.623], [7.112, 4.898, 20.513], [3.782, 0.708, 24.191], [9.1, 2.298, 19.222], [7.266, 10.302, 20.514], [0.506, 3.885, 16.617], [2.031, 8.547, 23.088], [9.031, 3.3, 23.108], [9.029, 4.674, 24.577], [2.032, 1.86, 24.628], [8.945, 7.904, 19.07], [5.531, 8.546, 23.088], [0.302, 10.289, 20.504], [2.105, 2.266, 19.063], [5.443, 2.222, 19.13], [5.546, 7.605, 19.238], [3.787, 4.926, 20.424], [3.776, 10.207, 20.482], [7.28, 5.966, 24.202], [3.78, 5.967, 24.202], [3.848, 8.827, 19.046], [9.03, 7.115, 24.623], [5.529, 9.921, 24.555], [7.347, 1.28, 19.038], [2.029, 4.674, 24.577], [5.532, 3.298, 23.109], [2.19, 8.202, 16.818], [9.001, 8.838, 20.93], [2.062, 0.84, 20.653], [0.28, 5.966, 24.201], [3.802, 3.552, 18.976], [3.779, 4.706, 22.623], [0.282, 0.71, 24.191], [5.561, 3.536, 20.9], [0.259, 1.199, 18.966], [9.803, 6.915, 14.841], [0.28, 4.708, 22.621], [5.53, 4.674, 24.576], [7.281, 4.708, 22.622], [1.992, 8.832, 20.951], [0.281, 2.185, 22.812], [9.034, 9.919, 24.556], [2.03, 7.116, 24.621], [5.451, 6.088, 20.703], [3.781, 7.43, 22.806], [0.28, 7.429, 22.804], [9.031, 8.545, 23.088], [9.01, 3.798, 20.822], [2.09, 6.018, 20.695], [2.033, 3.298, 23.108], [9.032, 1.858, 24.63], [7.28, 7.429, 22.805], [7.283, 2.184, 22.813], [7.183, 9.015, 18.968], [5.558, 8.817, 20.974], [0.418, 4.84, 20.522], [5.534, 1.859, 24.63], [2.032, 9.921, 24.556], [8.756, 5.598, 12.728], [2.027, 3.504, 20.902], [3.776, 9.955, 22.603], [3.5, 6.257, 16.125], [2.219, 9.999, 16.246], [3.839, 6.285, 18.772], [0.445, 10.203, 15.756], [2.558, 0.853, 12.926], [9.052, 9.456, 14.895], [5.775, 10.072, 10.354], [0.113, 5.677, 13.27], [1.72, 5.434, 16.926], [1.946, 7.549, 19.102], [4.691, 2.736, 15.383], [0.373, 3.736, 18.842], [9.325, 5.184, 16.939], [9.127, 2.639, 17.095], [0.238, 9.019, 18.918], [0.087, 4.243, 14.559], [10.332, 0.101, 11.277], [7.505, 6.482, 19.36], [7.377, 6.139, 15.757], [7.43, 3.768, 16.623], [8.988, 7.886, 17.012], [6.408, 8.988, 11.833], [4.785, 3.755, 13.657], [2.91, 9.352, 14.584]]}, "structure_after_r2SCAN": {"cell_angstrom": [10.5, 10.5, 30.0], "elements": "Si O O O O Si O Si O O O O O O O O Si O O O O Si Si O Si Si Si Si O O O O O O O O O Si O O O Si Si O O O Si O Si Si Si Si O O Si O O O O O O O Si Si O O Si Si O Si O O O O O O O Hf O O O O O O Hf Hf Hf Hf Hf Hf Hf O O Hf Hf Hf Hf Hf Hf Hf Hf Hf Hf O O O O O Hf O O O Hf O O Hf O O O O O O O O O O O O O Hf O O Hf O O O O O Hf O O O O O Ce Te O O O Ce O Te O Ce Te O O O O O O O O Ce O Te O O", "tags": "000001100110010111111111100010001000000110111110011101001001010011111110221112121112121112222121111112212212211121221112221222122211222211122112111111111111111111111111", "positions_angstrom": [[9.438, 1.567, 7.506], [3.667, 6.087, 7.665], [10.252, 8.343, 5.885], [7.912, 2.169, 7.659], [0.241, 3.894, 8.787], [0.319, 9.12, 11.759], [3.733, 1.126, 18.692], [0.986, 3.529, 7.414], [6.335, 0.138, 7.42], [6.526, 4.946, 11.487], [1.887, 8.976, 12.21], [3.45, 8.221, 9.188], [4.907, 9.695, 5.528], [1.437, 2.119, 10.725], [9.073, 8.654, 8.385], [2.525, 3.447, 12.492], [3.548, 4.579, 13.001], [7.006, 8.705, 14.926], [0.446, 5.154, 11.209], [4.584, 9.678, 12.496], [1.826, 2.59, 16.885], [5.381, 6.007, 11.127], [7.315, 1.859, 13.273], [3.992, 5.427, 11.698], [10.036, 4.871, 9.878], [6.342, 1.71, 7.775], [2.511, 9.424, 8.598], [1.383, 8.343, 6.089], [2.79, 5.385, 14.171], [2.467, 2.821, 7.536], [5.47, 8.047, 7.469], [5.261, 2.635, 6.959], [6.396, 1.433, 12.014], [9.355, 0.16, 6.725], [1.267, 4.969, 6.739], [10.402, 2.577, 6.65], [9.43, 6.233, 9.125], [3.481, 10.419, 5.94], [10.253, 1.352, 8.9], [1.822, 10.317, 9.698], [5.348, 6.36, 9.561], [2.72, 5.62, 6.419], [3.07, 9.829, 12.952], [8.737, 4.059, 10.463], [6.012, 1.933, 9.351], [5.582, 7.4, 11.922], [2.673, 2.044, 11.75], [7.583, 8.795, 6.14], [6.082, 9.27, 6.605], [5.521, 1.166, 10.666], [6.21, 7.451, 15.546], [9.132, 7.737, 9.699], [2.229, 6.995, 5.655], [8.302, 0.7, 13.752], [9.071, 9.065, 6.796], [2.196, 9.582, 5.37], [5.606, 7.54, 17.047], [1.453, 8.596, 7.695], [3.56, 4.339, 5.752], [7.781, 8.023, 10.574], [3.37, 10.364, 7.58], [10.473, 8.088, 10.57], [4.518, 7.212, 8.478], [3.714, 2.834, 6.439], [6.488, 2.238, 14.67], [5.008, 4.429, 16.038], [8.894, 6.58, 16.035], [8.012, 4.464, 11.84], [4.936, 7.003, 14.683], [0.66, 0.875, 10.103], [4.033, 1.72, 10.932], [3.457, 1.497, 5.509], [0.234, 10.074, 22.466], [3.739, 2.3, 22.674], [10.249, 6.544, 19.433], [5.703, 2.255, 16.958], [5.443, 0.946, 20.562], [7.237, 0.828, 24.055], [9.037, 1.018, 20.669], [7.233, 10.074, 22.468], [8.052, 3.232, 12.882], [7.087, 3.896, 18.646], [9.858, 8.794, 12.997], [5.485, 7.235, 24.486], [7.066, 4.987, 20.378], [3.737, 0.827, 24.054], [9.078, 2.384, 19.106], [7.227, 10.408, 20.38], [0.474, 3.968, 16.498], [1.986, 8.666, 22.951], [8.986, 3.419, 22.97], [8.984, 4.793, 24.44], [1.987, 1.978, 24.49], [8.901, 7.994, 18.956], [5.486, 8.665, 22.95], [0.27, 10.378, 20.364], [2.069, 2.36, 18.937], [5.399, 2.309, 19.021], [5.506, 7.7, 19.111], [3.742, 5.024, 20.284], [3.732, 10.294, 20.342], [7.235, 6.085, 24.065], [3.735, 6.085, 24.064], [3.811, 8.916, 18.898], [8.985, 7.234, 24.486], [5.484, 10.039, 24.417], [7.313, 1.388, 18.919], [1.984, 4.793, 24.439], [5.487, 3.417, 22.971], [2.174, 8.223, 16.688], [8.963, 8.941, 20.797], [2.02, 0.945, 20.521], [0.235, 6.084, 24.064], [3.767, 3.647, 18.838], [3.734, 4.825, 22.485], [0.236, 0.828, 24.054], [5.519, 3.638, 20.767], [0.224, 1.275, 18.818], [9.777, 6.978, 14.767], [0.235, 4.826, 22.484], [5.485, 4.793, 24.439], [7.236, 4.827, 22.484], [1.95, 8.936, 20.808], [0.236, 2.303, 22.675], [8.988, 10.038, 24.418], [1.984, 7.234, 24.484], [5.408, 6.183, 20.567], [3.736, 7.548, 22.669], [0.235, 7.548, 22.667], [8.986, 8.664, 22.951], [8.961, 3.897, 20.691], [2.041, 6.108, 20.548], [1.988, 3.417, 22.97], [8.987, 1.977, 24.492], [7.235, 7.548, 22.668], [7.238, 2.303, 22.676], [7.145, 9.118, 18.842], [5.516, 8.922, 20.836], [0.37, 4.935, 20.39], [5.489, 1.977, 24.493], [1.987, 10.04, 24.419], [8.762, 5.667, 12.67], [1.984, 3.605, 20.762], [3.731, 10.073, 22.466], [3.493, 6.241, 16.084], [2.204, 10.021, 16.16], [3.805, 6.367, 18.636], [0.468, 10.186, 15.565], [2.565, 0.885, 12.884], [9.04, 9.443, 14.79], [5.824, 10.065, 10.311], [0.116, 5.743, 13.176], [1.648, 5.524, 16.889], [1.888, 7.628, 18.963], [4.679, 2.712, 15.281], [0.314, 3.811, 18.719], [9.263, 5.236, 16.823], [9.096, 2.717, 16.962], [0.192, 9.105, 18.775], [0.078, 4.305, 14.443], [10.362, 0.109, 11.272], [7.474, 6.579, 19.259], [7.329, 6.19, 15.621], [7.38, 3.811, 16.489], [8.907, 7.944, 16.9], [6.468, 9.023, 11.799], [4.809, 3.718, 13.575], [3.039, 9.459, 14.561]]}, "run_times": ["melt and quench of 2 cells with the learned potential PET-MAD, 64 runs (168 atoms): 3,313 to 7,117 s each on 4 vCPUs (AMD EPYC).", "r²SCAN relaxation, 127 runs (168 atoms): 425 to 18,325 s each on 16 vCPUs (AMD EPYC, Intel Xeon).", "HSE06 single point, 4 runs (168 atoms): 764 to 3,109 s each on 16 vCPUs (AMD EPYC, Intel Xeon)."]}